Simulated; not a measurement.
{"formula": "KLiMnI4", "space_group": "I-4", "property": "band gap", "method": {"name": "HSE06, without phonons or spin–orbit coupling, but for the values that name the coupling", "program": "dft"}, "notes": ["Whether the gap is direct is judged in the zone of the magnetic cell, which is twice as large as the crystal's primitive cell and folds its bands.", "Excitations within a partly filled d shell can absorb light far below this gap.", "That is with the moments along c, and is only an estimate, since a magnet's band edges may be other states in the two methods.", "The remaining notes are on the crystal's structure and ground state.", "r²SCAN+U+rVV10 can choose the wrong magnetic order, or give one to a crystal that really has none."], "caution": "The crystal's structure or ground state is in some doubt; see the notes after the results.", "structure": {"cell": {"a": 7.753, "c": 9.063}, "sites": [["K", "2a", 0, 0, 0], ["Li", "2b", 0, 0, 0.5], ["Mn", "2c", 0, 0.5, 0.25], ["I", "8g", 0.1984, 0.2254, 0.3436]], "relaxed_in": "r²SCAN+U+rVV10 (U = 1.7 eV on Mn)", "starting_structure": "a calculated one from the Alexandria database"}, "values": {"band_gap_eV": 4.04, "gap_type": "indirect, but nearly direct", "least_direct_gap_eV": 4.06, "band_gap_with_spin_orbit_eV": 3.88, "sizes_of_the_largest_moments_within_atomic_spheres_μB": {"Mn": 4.56}}, "ground_state": {"method": "r²SCAN+U+rVV10", "program": "dft", "energy_above_hull_meV_per_atom": 58, "band_gap_eV": 3.43, "band_gap_with_spin_orbit_eV": 3.27, "magnetic_order": "antiferromagnetic"}, "notes_on_the_results": {"notes": ["The gap with spin–orbit coupling is HSE06's, less the 0.16 eV that the coupling takes from the gap in r²SCAN+U+rVV10 on this structure.", "The remaining notes are on the crystal's structure and ground state.", "The crystal's relaxation moved far from the starting structure.", "The spins lie 7.1 Å or more apart and hardly couple, so they would be paramagnetic at all but the lowest temperatures."], "on_the_method": {"known_error": "We have no test on such salts of divalent manganese, and in our tests on ten ionic halides without moments, to which it gave 4 to 6 eV, HSE06 was 1.1 to 2.6 eV narrower than the measured band gap."}}, "run_times": {"this_property": ["HSE06 single point with band energies (14 atoms, 16 k-points, bands at 4 k-points, spin-polarised): 56 s on 16 vCPUs (Intel Xeon)."]}}